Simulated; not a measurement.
{"formula": "MnB12H12", "space_group": "C2/m", "property": "relaxed structure and formation energy", "method": {"name": "r²SCAN+rVV10", "program": "dft", "known_error": "On layered crystals in our tests, it missed measured formation enthalpies by 0.08 eV per atom and volumes by 1.9% on average. Its competing phases and elements may have used any of our builds. Put on one zero, their energies agreed within 0.13 meV per atom in nine of ten, but about one magnetic run in fifty ended in another state."}, "notes": ["The hull is built from a list of measured and predicted phases of these elements, in the same method. Most of those were relaxed by a learned potential and then loosely by DFT, which in a few left the potential's cell as it was.", "In our tests the cohesive energies of 22 transition metals missed by 0.4 eV per atom on average, and a compound carries its elements' errors in proportion.", "The formation energy leaves out zero-point energy, which matters with so much hydrogen.", "A label such as B1 counts that element's sites, in the structure's order.", "Its gap is called direct or indirect in the zone of the magnetic cell, which is twice as large as the crystal's primitive cell and folds its bands.", "Without a U, the gap in r²SCAN+rVV10 of a compound with moments on an open d shell can be several times too narrow.", "r²SCAN+rVV10 can choose the wrong magnetic order, or give one to a crystal that really has none."], "values": {"formation_energy_eV_per_atom": -0.2, "energy_above_hull_meV_per_atom": 0, "cohesive_energy_eV_per_atom": 4.48, "band_gap_eV": 3.53, "gap_is_direct": true, "least_direct_gap_eV": 3.53, "density_g_per_cm3": 1.53, "volume_Å3_per_atom": 8.54, "magnetic_order": "antiferromagnetic", "kind_of_order_is_decided_in_this_method": true, "net_moment_μB_per_formula_unit": 0.0, "dimensions_of_bonding": 2, "is_polar": false, "nearest_neighbours_Å": {"B–H": 1.18, "Mn–H": 1.98}, "neighbours": {"Mn": "6 H at 1.98 to 2.12 Å [distorted MnH₆ trigonal prism]", "B1, B2, B3, B4, B5, B6, B7 and B8": "1 H at 1.18 to 1.22 Å and 5 B at 1.76 to 1.81 Å", "H1, H2, H7 and H8": "1 B at 1.20 to 1.22 Å and 1 Mn at 1.98 to 2.12 Å", "H3, H4, H5 and H6": "1 B at 1.18 to 1.19 Å"}, "lowest_mixture_of_other_formulas": [{"formula": "B14H16", "space_group": "C2/c", "share_of_atoms": 0.9, "formation_energy_eV_per_atom": -0.097, "structure_is_by_analogy": true}, {"formula": "MnB", "space_group": "Pnma", "share_of_atoms": 0.067, "formation_energy_eV_per_atom": -0.497, "structure_is_from": "the Materials Project"}, {"formula": "MnB4", "space_group": "Pnnm", "share_of_atoms": 0.033, "formation_energy_eV_per_atom": -0.251, "structure_is_from": "the Materials Project"}], "energy_above_that_mixture_meV_per_atom": -72}, "structure": {"cell": {"a": 10.737, "b": 7.074, "c": 11.486, "beta": 101.72}, "sites": [["Mn", "4i", 0.2376, 0, 0.1873], ["B", "4i", 0.0485, 0, 0.7974], ["B", "4i", 0.191, 0, 0.9088], ["B", "4i", 0.1955, 0, 0.6152], ["B", "4i", 0.3396, 0, 0.728], ["B", "8j", 0.0765, 0.1253, 0.6717], ["B", "8j", 0.147, 0.2006, 0.8191], ["B", "8j", 0.1905, 0.375, 0.1462], ["B", "8j", 0.2385, 0.1992, 0.7069], ["H", "4i", 0.0505, 0, 0.1682], ["H", "4i", 0.1816, 0, 0.0116], ["H", "4i", 0.1996, 0, 0.5128], ["H", "4i", 0.4411, 0, 0.7026], ["H", "8j", 0.0034, 0.2164, 0.3898], ["H", "8j", 0.1097, 0.2869, 0.0819], ["H", "8j", 0.1126, 0.3436, 0.8614], ["H", "8j", 0.228, 0.1566, 0.3356]], "relaxed_in": "r²SCAN+rVV10", "before_relaxation": {"source": "a guess, made by putting other elements into another crystal's structure, and relaxing or resizing it with learned potentials", "space_group": "C2", "cell": {"a": 6.586, "b": 12.043, "c": 12.066, "beta": 94.8}, "sites": [["Mn", "2a", 0, 0, 0], ["Mn", "2b", 0, 0.3671, 0.5], ["B", "4c", 0.0389, 0.344, 0.1421], ["B", "4c", 0.0424, 0.0301, 0.6423], ["B", "4c", 0.0859, 0.2245, 0.0599], ["B", "4c", 0.0872, 0.1493, 0.5591], ["B", "4c", 0.0877, 0.4646, 0.0609], ["B", "4c", 0.0893, 0.9101, 0.56], ["B", "4c", 0.163, 0.9572, 0.4295], ["B", "4c", 0.1642, 0.4169, 0.9315], ["B", "4c", 0.1661, 0.1039, 0.4278], ["B", "4c", 0.1674, 0.2704, 0.93], ["B", "4c", 0.2434, 0.3445, 0.0551], ["B", "4c", 0.2444, 0.0297, 0.5526], ["H", "4c", 0.0652, 0.3449, 0.2408], ["H", "4c", 0.0737, 0.0301, 0.7409], ["H", "4c", 0.0805, 0.5274, 0.4095], ["H", "4c", 0.082, 0.8469, 0.9051], ["H", "4c", 0.1476, 0.1386, 0.103], ["H", "4c", 0.1513, 0.2349, 0.6022], ["H", "4c", 0.1536, 0.5483, 0.1032], ["H", "4c", 0.1574, 0.8264, 0.6011], ["H", "4c", 0.2131, 0.7209, 0.1186], ["H", "4c", 0.2183, 0.4059, 0.6242], ["H", "4c", 0.2178, 0.6546, 0.6223], ["H", "4c", 0.218, 0.9682, 0.1221]]}}, "notes_on_the_results": {"notes": ["DFT reaches this structure both by itself and after a learned potential has taken the relaxation's first steps. No distortion of lower symmetry was looked for, except any that an order of spins or orbitals brings, so the crystal may be unstable against one.", "The crystal's relaxation began in space group C2 with 50 atoms in the primitive cell, and ended within 0.03 Å of the higher symmetry of space group C2/m.", "The strongest bonds, judged by their lengths, form layers, and the shortest contact between those is H–H at 2.39 Å. Between atoms other than H it is B–B at 3.95 Å.", "The formation energy is relative to antiferromagnetic δ-Mn (lower in r²SCAN+rVV10 than its usual form), α-rhombohedral B and H₂ molecules.", "No other structure of this formula was found to lie lower."]}, "run_times": {"relaxation_and_ground_state": ["The learned potential PET-OMat, first guess at the structure, which DFT may not use (50 atoms): 21 s on 4 vCPUs (AMD EPYC).", "r²SCAN+rVV10 single point, 29 runs (spin-polarised): from 10 s (50 atoms, 24 k-points, light settings) to 65 s (100 atoms, 54 k-points, light settings) on 16 vCPUs, summing to 12 min.", "r²SCAN+rVV10 relaxation, 14 runs (spin-polarised): from 10 s (50 atoms, 24 k-points, 2 steps) to 3.1 min (100 atoms, 12 k-points, 16 steps) on 16 vCPUs, summing to 12 min.", "r²SCAN+rVV10 single point with band energies, 2 runs (100 atoms, 54 k-points, spin-polarised): 63 s (bands at 7 k-points) and 2.2 min (bands at 85 k-points) on 16 vCPUs (Intel Xeon).", "Together these used 7.5 vCPU-hours."]}}